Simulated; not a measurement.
{"fragment": "NH3", "formula": "H3N", "covered_by": "dmpd*, 2 in the cell, or 1.3 a nm²", "abbreviations": {"dmpd": "2,4-dimethylpentadienyl, C7H11"}, "face": "Ru(0001)", "about": "Part of a network of reactions for the thermal atomic layer deposition of Ru on itself. The slab was cut from the crystal at rev-vdW-DF2's lattice (a = 2.711, c = 4.276 Å), and is 6.4 Å thick, with its lowest 50% of atoms held. In rev-vdW-DF2's tests of this slab with Cl, CO and an adatom, a finer k-mesh than the energies' moved an energy of adsorption by up to 0.01 eV (0.5%), a wider cell (where the site was the same) by 0.01 eV (0.6%), and more held layers by 0.07 eV (3.3%), where the percentages are of those energies' mean size.", "method": "Plane-wave PAW DFT in our DFT code. rev-vdW-DF2 made the structures and vibrations, from starts that learned potentials proposed, and r²SCAN+rVV10, optB88-vdW and RPBE are single points on those structures. optB88-vdW is close kin to rev-vdW-DF2, so their agreement shows little. RPBE has no dispersion, so it binds large fragments too weakly, to the slab and to each other. A star marks what is adsorbed. Energies are electronic, with no zero-point energy unless they say so. PET-MAD ran with D3 dispersion. The slab is Ru100, with its lowest 50 atoms held, in a cell of 1.59 nm² by 25 Å, with a dipole correction. Its k-mesh is 2×2 shifted for structures and 3×3 shifted for energies, which are extrapolated from a Gaussian smearing of 0.2 eV. Each energy had a search for lower electronic states. rev-vdW-DF2's also tested for a magnet, and the other methods have spin only where it found one. In a bond or a structure the slab's atoms are marked (s) and the layer's (l), and z is from the slab's highest atom under the layer alone. Atoms count as bonded within 1.22 times the sum of their covalent radii plus 0.1 Å, and hollows of different stacking aren't told apart. Wavenumbers are with the slab held still, so by the reduced mass the stretch of a bond to one of its atoms is too low, by up to about half where that atom is much the lighter. The layer is held still too, so the stretch of a heavy atom's bond to one of its light atoms can be several times too low. The layer's copies are spectators, and whatever the equation names is added to them. Every structure has that same count, which stay whole on the slab but are arranged anew, and its energy is taken against the layer alone, as its own search arranged it, which needn't be the lowest way. What is added can squeeze the spectators into the rest of a small cell, which can cost more than on a wide face at this coverage. Only a metal atom that is added, bare or in a complex, may bond to spectators, and not if one of its ligands is their like. Any other bond to one counts as another species, and so as another step. Whether such a layer would form, or last at a process's temperature, isn't tested here.", "the_layer_alone_in_rev-vdW-DF2": {"copies_by_their_bonds": {"C to 1 Ru (×3); C to 3 Ru (×2); H to 1 Ru": 2}}, "known_errors": ["Against 9 binding energies of H, O and small molecules on Ru, Rh and Ir, derived from measurements, the mean absolute error was 0.33 eV (29% of the mean size) in rev-vdW-DF2, 0.49 (43%) in r²SCAN+rVV10, 0.33 (29%) in optB88-vdW and 0.29 (25%) in RPBE. In rev-vdW-DF2, all of them were too strong. RPBE's error is mostly that of NH₃ and two alkanes, which it binds too weakly or not at all. In rev-vdW-DF2, 7 differences between them of over 0.2 eV (0.61 on average) were 25% off, and 100% had the right sign. So rev-vdW-DF2 missed our pass mark (0.2 eV and 25%, with differences under 50% off and 85% right in sign). Trends between faces are barely tested. No measured case had a halogen, a precursor or a large ligand, or was on Mo or a compound.", "That check is of clean faces. Among spectators only two values were checked, water's binding among O on Ru and CO's barrier to burning among O on Rh (with 0.44 of a layer, against the measured 0.5), and the mean absolute error was 0.18 eV (20% of the mean size) in rev-vdW-DF2, 0.33 (37%) in r²SCAN+rVV10, 0.18 (21%) in optB88-vdW and 0.27 (30%) in RPBE. These are too few for a pass.", "A lower arrangement may exist. A fragment that is no step's reactant has seldom had such a start.", "Of 161 random states and tops on covered faces, a search twice as long from another seed found one lower by over 0.1 eV for 29 (18%), by 1.12 eV at most, and only a higher one for 25. It found one for 1 of the 2 that had none.", "In 14 random cases with no spin in the narrower cells, VASP's r²SCAN+rVV10 gave the saddles' heights over their two ends within 0.008 eV of this program's on average (1.0% of their mean size), and 0.04 eV at worst."], "search": "The learned potential PET-MAD relaxed 69 starts, and then 32 changes to the lowest. Another learned potential relaxed the lowest again. DFT relaxed 4 of the proposed structures.", "reaction": "NH3(g) → NH3*", "its_energy_eV": {"covered": {"rev-vdW-DF2": -0.87, "r²SCAN+rVV10": -0.97, "optB88-vdW": -0.87, "RPBE": -0.29, "range": "0.68 eV, 91% of their mean size (0.10 eV without RPBE)", "signs": "agree"}, "clean": {"rev-vdW-DF2": -1.19, "r²SCAN+rVV10": -1.3, "optB88-vdW": -1.17, "RPBE": -0.64}}, "rise_from_the_clean_face_eV": {"rev-vdW-DF2": 0.31, "r²SCAN+rVV10": 0.33, "optB88-vdW": 0.3, "RPBE": 0.35, "range": "0.05 eV, 16% of their mean size (0.03 eV without RPBE)", "signs": "agree"}, "in_rev-vdW-DF2": {"bonded": "N to 1 Ru", "bonded_on_the_clean_face": "N to 1 Ru", "bonds_to_the_slab_Å": {"N1–Ru(s)": [2.21]}, "own_bonds_Å": {"N1–H2": 1.03, "N1–H3": 1.03, "N1–H4": 1.02}, "bader_charge_e": 0.1, "bader_charges_e": {"N1": -1.02, "H2": 0.38, "H3": 0.37, "H4": 0.37}, "work_function_eV": {"the_layer_alone": 3.85, "with_it": 3.52}, "wavenumbers_cm-1": "78 121 125 329 558 563 1107 1564 1572 3293 3412 3428", "to_the_nearest_spectators_Å": ["H4–H(l) 2.30", "H3–H(l) 3.03"], "structure_Å": "N1 0.00 0.00 2.12; H2 0.23 0.96 2.41; H3 -0.95 -0.22 2.44; H4 0.66 -0.65 2.55; Ru(s) 0.06 -0.10 -0.09; H(l) 2.01 -2.51 2.60; H(l) -1.30 -3.21 2.07"}, "notes": ["Some of the clean face's values are from a cell of another width."], "run_times": ["a search for a fragment's layers with the learned potential PET-MAD (244 atoms): 5,777 s on 16 vCPUs (AMD EPYC).", "anneals by molecular dynamics, and relaxations with a learned potential, and not DFT (136 atoms): 109 s on one shared H100.", "relaxations with a learned potential, and not DFT, 2 runs (136 to 140 atoms): 1 to 2 s each on one shared H100.", "rev-vdW-DF2 relaxation of a slab in our DFT code, 8 runs (136 to 140 atoms): 223 to 633 s each on 16 vCPUs (AMD EPYC, Intel Xeon).", "rev-vdW-DF2 single point on a slab in our DFT code, with a search for lower electronic states, 4 runs (136 to 140 atoms): 92 to 1,024 s each on 16 vCPUs (AMD EPYC).", "a search for a fragment's poses with the learned potential PET-MAD (104 atoms): 155 s on 16 vCPUs (Intel Xeon).", "a search for a fragment's poses among spectators with the learned potential PET-MAD (140 atoms): 410 s on 16 vCPUs (Intel Xeon).", "r²SCAN+rVV10 single point on a slab in our DFT code, with a search for lower electronic states, 2 runs (136 to 140 atoms): 489 to 1,302 s each on 16 vCPUs (AMD EPYC, Intel Xeon).", "optB88-vdW single point on a slab in our DFT code, with a search for lower electronic states, 2 runs (136 to 140 atoms): 145 to 177 s each on 16 vCPUs (AMD EPYC, Intel Xeon).", "RPBE single point on a slab in our DFT code, with a search for lower electronic states, 2 runs (136 to 140 atoms): 117 to 198 s each on 16 vCPUs (AMD EPYC, Intel Xeon).", "rev-vdW-DF2 force constants of an adsorbate by finite differences in our DFT code (140 atoms): 845 s on 16 vCPUs (AMD EPYC)."]}